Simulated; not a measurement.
{"formula": "LaRhP", "space_group": "P2_13", "property": "electric field gradients and quadrupole couplings", "method": {"name": "r²SCAN", "program": "dft", "known_error": "In our tests on 74 crystals, 83 quadrupole couplings of various elements lay typically 10% from the measured ones, and within 25% four times in five, though small ones can be far off."}, "notes": ["The gradients are for atoms at rest. Vzz is the tensor's principal value of largest size. A coupling is the size of eQVzz/h, for the isotope's tabulated quadrupole moment Q (Stone, IAEA, INDC(NDS)-0833, 2021)."], "caution": "Some of these results are doubtful; see the notes after them.", "structure": {"cell": {"a": 6.303}, "sites": [["La", "4a", 0.0972, 0.0972, 0.0972], ["Rh", "4a", 0.4168, 0.4168, 0.4168], ["P", "4a", 0.8236, 0.8236, 0.8236]], "relaxed_in": "r²SCAN", "starting_structure": "a calculated one from the Alexandria database"}, "values": {"sites": {"La": {"Vzz_1e21_V_per_m2": 0.83, "asymmetry": 0.0, "Vzz_axis": "along ⟨111⟩ (towards a neighbouring P)", "isotope": "139La", "quadrupole_coupling_size_MHz": 4.12, "highest_NQR_line_MHz": 0.883}, "Rh": {"Vzz_1e21_V_per_m2": 9.13, "asymmetry": 0.0}, "P": {"Vzz_1e21_V_per_m2": -0.53, "asymmetry": 0.0}}}, "ground_state": {"method": "r²SCAN", "program": "dft", "energy_above_hull_meV_per_atom": 8, "magnetic_order": "none"}, "notes_on_the_results": {"notes": ["Among the atoms of La, Vzz lies along 4 different directions.", "At Rh and P, a coarser mesh of k-points may change the gradient by up to a quarter, or by 0.04 × 10²¹ V/m² where it is small.", "The remaining notes are on the crystal's structure and ground state.", "The crystal lies 8 meV per atom above another structure of this formula, one from the Materials Project in space group I4_1md."]}, "run_times": {"this_property": ["r²SCAN single point with electric field gradients, 2 runs (12 atoms): 27 s (432 k-points) and 36 s (686 k-points) on 4 vCPUs (AMD EPYC)."]}}